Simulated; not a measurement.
{"formula": "CaMnRuO6", "space_group": "P312", "property": "Mössbauer parameters", "of": {"nucleus": "99Ru"}, "method": {"name": "r²SCAN", "program": "dft", "known_error": "In our tests its isomer shifts missed 11 measured ones by 0.06 mm/s on average, of a range of 1.9."}, "notes": ["The parameters are for atoms at rest. Velocities are for the γ ray of 89.4 keV. They are calculated without the U, on the structure and in the magnetic order that r²SCAN+U gave. The coupling is eQVzz, for the excited level's tabulated quadrupole moment Q of +231 mb (Stone, IAEA, INDC(NDS)-0833, 2021).", "The hyperfine field rests on the calculated magnetic order, leaves out its orbital and dipolar parts, which can be as large, and isn't given as a value. In our tests on two oxides, with parallel spins, it was 0.9 and 2.9 times the measured one.", "The isomer shift is against Ru metal, from the density at the nucleus by a straight line that is fitted to the measured shifts of 11 sites. Four of those are complex ions, which we calculated in salts of our own choice. We haven't compared this nucleus's calculated couplings with measured ones.", "The gradients are those of the magnetic state, whose order, uneven filling of the orbitals or slight distortion can give a site a gradient or an asymmetry that the structure's symmetry forbids.", "The gradient at Ru depends on how its open d shell is filled, which spin–orbit coupling, left out here, can change. In our tests on four salts of Fe with nearly degenerate d orbitals, the splittings were mostly 1.6 to 3 times too large.", "The remaining notes are on the crystal's structure and ground state.", "r²SCAN+U can choose the wrong magnetic order, or give one to a crystal that really has none."], "caution": "The crystal's structure or ground state is in some doubt; see the notes after the results.", "structure": {"cell": {"a": 5.021, "c": 4.993}, "sites": [["Ca", "1a", 0, 0, 0], ["Mn", "1d", "1/3", "2/3", 0.5], ["Ru", "1f", "2/3", "1/3", 0.5], ["O", "6l", 0.0036, 0.3747, 0.7088]], "relaxed_in": "r²SCAN+U (U = 1.7 eV on Mn)", "starting_structure": "a calculated one from the Alexandria database"}, "values": {"sites": {"Ru": {"isomer_shift_mm_per_s": 0.28, "quadrupole_coupling_mm_per_s": -0.05, "Vzz_1e21_V_per_m2": -0.6, "asymmetry": 0, "Vzz_axis": "along c", "contact_hyperfine_field_T": null}}}, "ground_state": {"method": "r²SCAN+U", "program": "dft", "energy_above_hull_meV_per_atom": 35, "magnetic_order": "ferrimagnetic", "kind_of_order_is_decided_in_this_method": false}, "notes_on_the_results": {"notes": ["At Ru the calculation gives a contact hyperfine field of +42.8 T, counted as positive along the crystal's net spin moment.", "By Löwdin's projections, Ru's d orbitals hold 5.90 electrons, and dxy + dx²−y² − (dxz + dyz)/2 − dz² is −0.06, with z along the axis of Vzz. These counts move charge from anions to cations, so they compare only between sites with like neighbours, and to about 0.03 electron. A positive imbalance makes Vzz more positive, but uneven p orbitals, which aren't counted, often outweigh it.", "The remaining notes are on the crystal's structure and ground state.", "The magnetic order is undecided, since the lowest states are too close to rank with confidence.", "The Ru ions lie on a symmetry axis and, by a rough count from the net moment, may have their d level partly filled. Uniform strains that split it led to no clearly lower state, but no run started from a Jahn–Teller distortion that alternates from ion to ion. So r²SCAN+U could have missed a gap that needs such a distortion, or an order of the orbitals or charges.", "The electrons with a U may settle in several states, and this is the lowest that a search found in this cell.", "The crystal comes out as a metal with its U, which suits insulators: a U favours moments, and an order of charges or orbitals that would open a gap can be missed.", "The ground state leaves out spin–orbit coupling, which is strong on Ru, and can change or remove the moments, and with them the order and any gap."]}, "run_times": {"this_property": ["r²SCAN single point (9 atoms, 96 k-points, spin-polarised): 23 s on 4 vCPUs (AMD EPYC).", "r²SCAN single point, 2 runs (9 atoms, 10×10×10 k-mesh, spin-polarised): 34 to 38 s each on 16 vCPUs (AMD EPYC).", "r²SCAN single point with electric field gradients, 2 runs (9 atoms, spin-polarised): 71 s (13×13×13 k-mesh) and 95 s (4,352 k-points) on 16 vCPUs (AMD EPYC).", "Together these used 65 vCPU-minutes."]}}